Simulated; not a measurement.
{"material": "Al0.67Sc0.33N with Ga on 16.7% of the cation sites, as a (0001) film at +2% biaxial strain", "series": ["Al0.67Sc0.33N with 8 X on cation sites, in a cell of 48 formula units, as a film at +2% strain: the element X changes", "Al0.67Sc0.33N with n Ga on cation sites, in a cell of 48 formula units, as a film at +2% strain: the number n changes", "Al0.67Sc0.33N with 8 Ga on cation sites, in a cell of 48 formula units, as a film: the strain changes"], "method": "Plane-wave PAW DFT in our DFT code, with static nuclei, in a neutral periodic cell of 48 formula units, Al24Sc16Ga8N48. Structures were searched with the learned potential PET-MAD, which also proposed the steps, and relaxed on r²SCAN+rVV10's forces at the k-point (¼, ¼, ¼). Values in r²SCAN, PBEsol and LDA are each relaxed again in that functional, on its own lattice, and HSE06's are single points on the r²SCAN+rVV10 structures. Energies, gaps and charges are taken on four k-points that include Γ, after a search for lower electronic states, which also tries spin in the main method, and in the others if the gap is narrow. A gap is between the last filled and the first empty level there, a defect's included. The smooth cutoff is centred at 570 eV, or 510 eV in HSE06. The film is a bulk cell with no surfaces, whose plane is held at this strain from the same composition's stress-free wurtzite phase (positive is tensile). Its height is free. The cations are in one fixed quasi-random arrangement. Coordinations are Hoppe's effective ones, with their weighted bond lengths. The layered structure is the wurtzite's own cell, relaxed with each column's mean buckling held at zero, so it needn't be a minimum. Two cells' levels are lined up by the mean electrostatic potential at their N atoms. There is no vibrational, surface or interface energy.", "known_errors": ["The checks against measurements give mean differences, for r²SCAN+rVV10 unless another method is named. Our marks were set beforehand. A value's is in brackets, and changes between compositions or stresses have to be within 50% of their size, with 80% going the right way.", "The lattice constant a, against AlScN and GaScN films: 0.8% off on 13 values (mark 1%); the changes are 31% off; 9 of 9 go the right way. This met our marks.", "The ratio c/a, against AlScN, AlBN, GaScN and ZnMgO films: 0.9% off on 20 values (mark 1.5%); the changes are 33% off; 12 of 12 go the right way. This met our marks.", "The HSE06 gap, against AlScN, AlBN, AlYN and ZnMgO films: 12% off on 13 values (mark 10%); the changes are 39% off; 7 of 8 go the right way. This missed our marks.", "The dopant's share past which rock salt is lower than wurtzite, against where it first appears in films: 33% off on 4 values (mark 25%). This missed our marks. It's 49% against 35 to 40% in AlScN, 37% against 58% in ZnMgO, and 19% against 30% in AlCrN.", "Other dopants weren't checked, nor the effects of vacancies or strain.", "VASP's r²SCAN+rVV10 differs by 1% on 7 energies (of 339 meV per formula unit on average).", "In undoped crystals, on 33 energies (of 350 meV per formula unit on average), the differences from the RPA are 3% for r²SCAN+rVV10, 5% for r²SCAN, 9% for PBEsol, 6% for LDA and 4% for HSE06.", "A doped cell's stress-free phases are searched twice, the second time harder. So a lower form may remain.", "Another quasi-random arrangement of the dopants changed 36 energies between phases by 5% on average, and 27 meV per formula unit at most."], "energy_over_the_wurtzite_phase_meV_per_formula_unit": {"layered hexagonal (held flat)": {"r²SCAN+rVV10": 152.8, "r²SCAN": 163.9, "PBEsol": 121.4, "LDA": 114.8, "HSE06": 155.4, "methods_agree_on_the_sign": "yes"}}, "lowest_of_these": {"r²SCAN+rVV10": "wurtzite", "r²SCAN": "wurtzite", "PBEsol": "wurtzite", "LDA": "wurtzite", "HSE06": "wurtzite"}, "changes": {"from": "Al0.67Sc0.33N with Ga on 16.7% of the cation sites, as a (0001) film at 0% biaxial strain", "the layered hexagonal (held flat) phase's energy over the wurtzite phase's, in meV per formula unit": {"r²SCAN+rVV10": -113.7, "r²SCAN": -112.9, "PBEsol": -109.1, "LDA": -111.7, "HSE06": -112.7, "methods_agree_on_the_sign": "yes"}, "the wurtzite phase's gap, in eV": {"r²SCAN+rVV10": -0.48, "r²SCAN": -0.46, "PBEsol": -0.5, "LDA": -0.54, "HSE06": -0.5, "methods_agree_on_the_sign": "yes"}, "the wurtzite phase's last filled and first empty levels, in eV": {"HSE06": [0.33, -0.17]}}, "phases": {"wurtzite": {"search": "PET-MAD relaxed 17 starts, of which 17 kept this phase, and r²SCAN+rVV10 refined 1.", "r²SCAN+rVV10": {"a_A": 3.335, "c_A": 4.918, "c_over_a": 1.475, "mean_u": 0.4047, "least_and_most_buckling_of_a_column_A": [0.28, 0.58], "volume_per_cation_site_A3": 23.69, "by_element": {"Al": {"coordination": 4.0, "bond_A": 1.918, "bader_charge_e": 2.49}, "Sc": {"coordination": 4.0, "bond_A": 2.096, "bader_charge_e": 1.9}, "Ga": {"coordination": 4.0, "bond_A": 1.978, "bader_charge_e": 1.63}, "N": {"coordination": 3.8, "bond_A": 1.971, "bader_charge_e": -2.15}}, "mean_stress_in_the_plane_GPa": 5.4}, "r²SCAN": {"a_A": 3.338, "c_A": 4.941}, "PBEsol": {"a_A": 3.339, "c_A": 4.895}, "LDA": {"a_A": 3.314, "c_A": 4.835}, "gap_eV": {"r²SCAN+rVV10": 3.22, "r²SCAN": 3.28, "PBEsol": 2.73, "LDA": 2.65, "HSE06": 4.08}}, "layered hexagonal (held flat)": {"r²SCAN+rVV10": {"a_A": 3.335, "c_A": 4.473, "c_over_a": 1.341, "mean_u": 0.5, "least_and_most_buckling_of_a_column_A": [0.0, 0.0], "volume_per_cation_site_A3": 21.54, "by_element": {"Al": {"coordination": 3.8, "bond_A": 1.906, "bader_charge_e": 2.51}, "Sc": {"coordination": 4.6, "bond_A": 2.078, "bader_charge_e": 1.87}, "Ga": {"coordination": 3.8, "bond_A": 1.942, "bader_charge_e": 1.69}, "N": {"coordination": 3.9, "bond_A": 1.962, "bader_charge_e": -2.16}}, "mean_stress_in_the_plane_GPa": -13.0}, "r²SCAN": {"a_A": 3.338, "c_A": 4.49}, "PBEsol": {"a_A": 3.339, "c_A": 4.457}, "LDA": {"a_A": 3.314, "c_A": 4.408}, "gap_eV": {"r²SCAN+rVV10": 1.92, "r²SCAN": 1.94, "PBEsol": 1.51, "LDA": 1.46, "HSE06": 2.72}, "last_filled_and_first_empty_levels'_shifts_from_the_wurtzite_phase_eV": {"HSE06": [1.0, -0.35]}}}, "r²SCAN+rVV10_structure_of_the_wurtzite_phase": {"cell_A": [[10.005, 0.0, 0.0], [0.0, 11.553, 0.0], [0.0, 0.0, 9.835]], "fractional_positions": {"Al": "0.9995 0.0100 0.0030; 0.1662 0.2421 0.0038; 0.9975 0.1596 0.2527; 0.9943 0.0072 0.5052; 0.9940 0.1685 0.7552; 0.1570 0.9261 0.2566; 0.9902 0.4945 0.5102; 0.9971 0.6708 0.7466; 0.1593 0.9217 0.7513; 0.3333 0.1677 0.2622; 0.5058 0.4060 0.2638; 0.5113 0.2477 0.5029; 0.3410 0.4961 0.0119; 0.5002 0.7479 0.0021; 0.5098 0.9198 0.2575; 0.5128 0.7500 0.5049; 0.5040 0.9120 0.7493; 0.8336 0.2433 0.0040; 0.6694 0.1607 0.2570; 0.8324 0.2488 0.5036; 0.6743 0.1647 0.7510; 0.8367 0.9226 0.2560; 0.6769 0.5005 0.5026; 0.8403 0.9241 0.7507", "Sc": "0.1606 0.4103 0.2347; 0.9979 0.4981 0.9810; 0.1618 0.7560 0.9979; 0.1575 0.7551 0.4902; 0.3326 0.9989 0.0004; 0.5005 0.2521 0.9973; 0.3362 0.9967 0.4852; 0.3294 0.1647 0.7324; 0.5053 0.4177 0.7355; 0.3387 0.6724 0.2421; 0.3302 0.4953 0.4836; 0.3336 0.6686 0.7437; 0.6695 0.9998 0.9916; 0.8317 0.4106 0.2432; 0.8351 0.7578 0.9887; 0.6700 0.6687 0.2414", "Ga": "0.1522 0.2534 0.5017; 0.1646 0.4132 0.7583; 0.9930 0.6718 0.2572; 0.6730 0.9994 0.5067; 0.8305 0.4110 0.7545; 0.6590 0.4958 0.0047; 0.8281 0.7518 0.5072; 0.6721 0.6685 0.7567", "N": "0.9975 0.0025 0.1970; 0.1651 0.2292 0.1981; 0.9902 0.1655 0.4458; 0.1438 0.4155 0.4461; 0.9994 0.0077 0.6972; 0.1463 0.2532 0.6999; 0.9992 0.1717 0.9487; 0.1821 0.4071 0.9670; 0.9947 0.5135 0.1903; 0.1579 0.7633 0.2177; 0.9842 0.6550 0.4587; 0.1480 0.9303 0.4470; 0.9977 0.5021 0.7102; 0.1536 0.7593 0.7079; 0.9997 0.6683 0.9361; 0.1530 0.9297 0.9450; 0.3364 0.0011 0.2255; 0.5016 0.2436 0.2141; 0.3356 0.1812 0.4605; 0.5188 0.4096 0.4607; 0.3337 0.9837 0.7026; 0.5165 0.2404 0.6972; 0.3243 0.1695 0.9446; 0.4949 0.4246 0.9469; 0.3476 0.4888 0.2143; 0.5042 0.7673 0.1930; 0.3462 0.6766 0.4600; 0.5183 0.9082 0.4493; 0.3208 0.4947 0.6943; 0.5148 0.7539 0.6968; 0.3404 0.6589 0.9695; 0.4996 0.9019 0.9405; 0.6696 0.0008 0.2066; 0.8335 0.2322 0.1965; 0.6711 0.1661 0.4506; 0.8329 0.4117 0.4578; 0.6703 0.9995 0.7094; 0.8337 0.2451 0.6967; 0.6773 0.1717 0.9419; 0.8198 0.4041 0.9570; 0.6532 0.4901 0.2033; 0.8415 0.7657 0.2005; 0.6673 0.6632 0.4537; 0.8390 0.9196 0.4514; 0.6822 0.5083 0.6949; 0.8368 0.7585 0.7100; 0.6575 0.6618 0.9594; 0.8492 0.9307 0.9405"}}, "run_times": ["one phase's search with PET-MAD, and its r²SCAN+rVV10 relaxations in our DFT code, 2 runs (96 atoms): 183 to 266 s each on 4 vCPUs (AMD EPYC).", "one phase's r²SCAN+rVV10 relaxations in our DFT code as a clamped film, with starts and steps from PET-MAD (96 atoms): 100 s on 8 vCPUs (AMD EPYC).", "one route's r²SCAN+rVV10 relaxations and elastic bands in our DFT code, with starts and steps from PET-MAD (96 atoms): 975 s on 8 vCPUs (Intel Xeon).", "r²SCAN+rVV10 single points in our DFT code, with a search for lower electronic states and Bader charges (96 atoms): 562 s on 8 vCPUs (Intel Xeon).", "the phases, bands and saddle relaxed again in r²SCAN, in our DFT code, with steps from PET-MAD (96 atoms): 702 s on 8 vCPUs (Intel Xeon).", "r²SCAN single points in our DFT code, with a search for lower electronic states (96 atoms): 556 s on 8 vCPUs (Intel Xeon).", "the phases, bands and saddle relaxed again in PBEsol, in our DFT code, with steps from PET-MAD (96 atoms): 386 s on 8 vCPUs (Intel Xeon).", "PBEsol single points in our DFT code, with a search for lower electronic states (96 atoms): 70 s on 8 vCPUs (Intel Xeon).", "the phases, bands and saddle relaxed again in LDA, in our DFT code, with steps from PET-MAD (96 atoms): 1,347 s on 8 vCPUs (Intel Xeon).", "LDA single points in our DFT code, with a search for lower electronic states (96 atoms): 192 s on 8 vCPUs (Intel Xeon).", "HSE06 single points in our DFT code, with a search for lower electronic states (96 atoms): 2,092 s on 16 vCPUs (Intel Xeon)."]}